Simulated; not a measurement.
{"formula": "Zr4NbRu5", "space_group": "P4/mmm", "property": "plasma frequency and Fermi velocity", "method": {"name": "r²SCAN", "program": "The DFT code and BoltzTraP2 26.3.1", "known_error": "In our tests on 28 metals, its plasma frequencies missed the measured ones by 13% in the median and were mostly too high, most of all in the magnets Fe and FeSn, at 1.7 and 2.6 times the measured."}, "notes": ["BoltzTraP2 interpolated the bands from 14309 irreducible k-points. The sums over the Fermi surface are at 300 K, without spin–orbit coupling. The plasma frequency is Drude's, unscreened. All electrons are taken to have one mean free path λ, which isn't calculated. Correlations that make electrons heavier are left out.", "These are the figures of the magnetic order that is given, and can change much with that order."], "caution": "The crystal's structure or ground state is in some doubt; see the notes after the results.", "structure": {"cell": {"a": 3.238, "c": 16.173}, "sites": [["Zr", "2g", 0, 0, 0.1975], ["Zr", "2g", 0, 0, 0.3991], ["Nb", "1a", 0, 0, 0], ["Ru", "1d", 0.5, 0.5, 0.5], ["Ru", "2h", 0.5, 0.5, 0.0949], ["Ru", "2h", 0.5, 0.5, 0.2976]], "relaxed_in": "r²SCAN", "starting_structure": "a calculated one from the Alexandria database"}, "values": {"plasma_frequency_eV": 4.08, "rms_fermi_velocity_1e5_m_per_s": 5.09, "resistivity_times_mean_free_path_1e-16_ohm_m2": 16.9, "lowest_plasma_frequency_eV": 3.31, "highest_plasma_frequency_eV": 4.42, "resistivity_times_mean_free_path_along_best_axis_1e-16_ohm_m2": 14.2, "resistivity_times_mean_free_path_along_worst_axis_1e-16_ohm_m2": 27.4, "spin_polarisation_of_current_percent": -2}, "ground_state": {"method": "r²SCAN", "program": "dft", "energy_above_hull_meV_per_atom": 23, "magnetic_order": "ferromagnetic", "kind_of_order_is_decided_in_this_method": false}, "notes_on_the_results": {"notes": ["The plasma frequency is 4.42 eV in the ab plane and 3.31 along c, with a root mean square of 4.08.", "The resistivity times λ is 14.2 × 10⁻¹⁶ Ω m² in the ab plane and 27.4 along c, with a harmonic mean of 16.9.", "The mean plasma frequency is 2.85 eV for the majority spin and 2.92 eV for the minority spin, which add in squares. In these sums the two spins have 0.25 and 0.17 states per eV and atom, with root-mean-square velocities of 4.63 and 5.70 × 10⁵ m/s. With one relaxation time, the current's spin polarisation is 2%, in favour of the minority spin.", "The remaining notes are on the crystal's structure and ground state.", "The magnetic order is undecided, since the lowest states are too close to rank with confidence. DFT often gives a metal weak moments that the real one lacks, so this one's may not be real."]}, "run_times": {"this_property": ["r²SCAN single point with band energies, 51 runs (10 atoms, 484 k-points, spin-polarised): from 16 s (bands at 56 k-points) to 44 s (bands at 550 k-points) on 16 vCPUs, summing to 29 min.", "BoltzTraP2, band interpolation and Boltzmann transport, 5 runs (10 atoms, 24 bands): from 9 s (56 irreducible k-points) to 49 s (1,965 irreducible k-points) on 4 vCPUs (AMD EPYC), summing to 1.8 min.", "BoltzTraP2, band interpolation and Boltzmann transport, 2 runs (10 atoms, 24 bands): 2.5 min (5,220 irreducible k-points) and 21 min (14,309 irreducible k-points) on 32 vCPUs (Intel Xeon).", "Together these used 20 vCPU-hours."]}}